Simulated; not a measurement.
{"formula": "VW3Cr2B4", "space_group": "Amm2", "property": "relaxed structure and formation energy", "method": {"name": "r²SCAN", "program": "our DFT code", "known_error": "On alloys and other crystals with few anions or none in our tests, it missed measured formation enthalpies by 0.05 eV per atom and volumes by 1.5% on average. Its competing phases and elements may have used one too. Put on one zero, their energies agreed within 0.13 meV per atom in nine of ten, but about one magnetic run in fifty ended in another state."}, "notes": ["A learned potential took the relaxation's first steps, and DFT finished it. No distortion of lower symmetry was looked for, except any that an order of spins or orbitals brings, so the crystal may be unstable against one.", "The values with spin–orbit coupling rest on a further run, with no atom moved. All the others leave it out. In our tests on six compounds, our DFT code and VASP differed by 0.01 eV per atom on average in the coupling's effect on the formation energy.", "The hull is built from a list of measured and predicted phases of these elements, in the same method. Most of those were relaxed by a learned potential and then loosely by DFT, which in a few left the potential's cell as it was.", "In our tests the cohesive energies of 22 transition metals missed by 0.4 eV per atom on average, and a compound carries its elements' errors in proportion.", "The states at the Fermi level are averaged over about 0.1 eV.", "A label such as W1 counts that element's sites, in the structure's order.", "Our list of phases has no other structure of this formula, so none was compared.", "r²SCAN puts the magnetic metals Cr, Fe and Co too low in energy beside many of their compounds, so one that has been made can seem unstable, most of all where that element is among its competing phases. In our tests, the formation energies of CoSb, Co₂P, Zr₂Co, HfCo₂, FeGe, FeSi and Cr₃Si lay about 0.1 to 0.2 eV per atom above measured ones, but those of Pt's alloys with Cr or Fe (CrPt₃, FePt, FePt₃ and Fe₃Pt) lay about as far below."], "values": {"formation_energy_eV_per_atom": -0.473, "energy_above_hull_meV_per_atom": 0, "cohesive_energy_eV_per_atom": 6.5, "band_gap_eV": 0.0, "states_at_fermi_level_per_eV_per_atom": 0.44, "unenhanced_sommerfeld_coefficient_mJ_per_K2_per_mol_of_atoms": 1.04, "density_g_per_cm3": 12.12, "volume_Å3_per_atom": 10.27, "magnetic_order": "none", "formation_energy_with_spin_orbit_eV_per_atom": -0.459, "band_gap_with_spin_orbit_eV": 0.0, "states_at_fermi_level_with_spin_orbit_per_eV_per_atom": 0.45, "dimensions_of_bonding": 3, "is_polar": true, "nearest_neighbours_Å": {"B–B": 1.82, "Cr–B": 2.27, "V–B": 2.27, "W–B": 2.3}, "neighbours": {"V": "6 B (2 at 2.27 and 4 at 2.28 Å), 4 Cr at 2.61 Å, 5 W (1 at 2.88, 2 at 2.99 and 2 at 3.00 Å) and 2 V at 3.10 Å", "W1": "6 B (2 at 2.30 and 4 at 2.33 Å), 4 Cr at 2.64 Å, 1 V at 2.88 Å and 6 W (2 at 2.98, 2 at 3.02 and 2 at 3.10 Å)", "W2": "6 B (2 at 2.31, 2 at 2.32 and 2 at 2.33 Å), 4 Cr (2 at 2.62 and 2 at 2.63 Å), 5 W at 2.89 to 3.10 Å and 2 V at 2.99 and 3.00 Å", "Cr": "4 B (2 at 2.27, 1 at 2.33 and 1 at 2.37 Å), 2 V at 2.61 Å and 6 W (2 at 2.62, 2 at 2.63 and 2 at 2.64 Å)", "B1": "1 B at 1.92 Å, 6 W (2 at 2.30 and 4 at 2.32 Å) and 2 Cr at 2.33 Å", "B2 and B3": "1 B at 1.82 to 1.92 Å, 2 V at 2.27 to 2.28 Å, 2 Cr at 2.27 to 2.37 Å and 4 W at 2.31 to 2.33 Å"}, "shortest_distances_of_other_pairs_Å": {"Cr–Cr": 3.1}, "lowest_mixture_of_other_formulas": [{"formula": "W2CrB2", "space_group": "P4/mbm", "share_of_atoms": 0.6, "formation_energy_eV_per_atom": -0.371, "structure_is_by_analogy": true}, {"formula": "V5W3B8", "space_group": "Amm2", "share_of_atoms": 0.32, "formation_energy_eV_per_atom": -0.761, "structure_is_from": "our own calculations"}, {"formula": "Cr", "share_of_atoms": 0.08}], "energy_above_that_mixture_meV_per_atom": -7}, "structure": {"cell": {"a": 3.102, "b": 8.127, "c": 8.148}, "sites": [["V", "2a", 0, 0, 0], ["W", "2a", 0, 0, 0.353], ["W", "4d", 0, 0.1777, 0.6783], ["Cr", "4e", 0.5, 0.2474, 0.9278], ["B", "2b", 0.5, 0, 0.5622], ["B", "2b", 0.5, 0, 0.7973], ["B", "4e", 0.5, 0.1123, 0.1721]], "relaxed_in": "r²SCAN", "before_relaxation": {"source": "a calculated one, made by putting other elements into a structure from the Materials Project or the Crystallography Open Database and relaxing it with the learned potential PET-OMat", "space_group": "Amm2", "cell": {"a": 3.115, "b": 8.164, "c": 8.192}, "sites": [["V", "2a", 0, 0, 0], ["W", "2a", 0, 0, 0.3534], ["W", "4d", 0, 0.1782, 0.6786], ["Cr", "4e", 0.5, 0.2475, 0.9284], ["B", "2b", 0.5, 0, 0.5623], ["B", "2b", 0.5, 0, 0.7979], ["B", "4e", 0.5, 0.1124, 0.1728]]}}, "notes_on_the_results": {"notes": ["The formation energy is relative to bcc V, bcc W, antiferromagnetic bcc Cr and α-rhombohedral B.", "No lower state came from starting with parallel or opposed spins."]}, "run_times": {"relaxation_and_ground_state": ["The learned potential PET-OMat, first guess at the structure, which DFT may not use (10 atoms): 24 s on 4 vCPUs (Intel Xeon).", "Our DFT code, r²SCAN single point, 8 runs (10 atoms): from 16 s (80 k-points, spin-polarised) to 39 s (448 k-points, spin-polarised, light settings) on 4 vCPUs (AMD EPYC), summing to 3.4 min.", "Our DFT code, r²SCAN single point, 12 runs (spin-polarised, light settings): from 16 s (10 atoms, 448 k-points) to 38 s (20 atoms, 224 k-points) on 16 vCPUs (AMD EPYC), summing to 5.5 min.", "Our DFT code, r²SCAN relaxation, 5 runs: from 12 s (10 atoms, 350 k-points, 5 steps) to 75 s (20 atoms, 144 k-points, spin-polarised, 8 steps) on 16 vCPUs (AMD EPYC), summing to 3.6 min.", "Our DFT code, r²SCAN single point (10 atoms, 384 k-points, spin-polarised, light settings): 1.7 min on 4 vCPUs (AMD EPYC).", "Our DFT code, r²SCAN single point with band energies (10 atoms, 448 k-points, bands at 326 k-points): 17 s on 16 vCPUs (AMD EPYC).", "Our DFT code, r²SCAN single point with density of states (10 atoms, 216 k-points, 1,728-point k-mesh for the density of states): 10 s on 16 vCPUs (AMD EPYC).", "Our DFT code, r²SCAN+SOC single point with density of states (10 atoms, 216 k-points, 1,728-point k-mesh for the density of states): 42 s on 16 vCPUs (AMD EPYC).", "Together these used 3.1 vCPU-hours."]}}